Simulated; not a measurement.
{"formula": "Na2TlCl3", "space_group": "Pmc2_1", "property": "spin–orbit splittings at the band edges", "method": {"name": "r²SCAN with spin–orbit coupling", "program": "dft", "known_error": "In our tests on 11 semiconductors with no atom heavier than tellurium, r²SCAN's split-off energies were typically 5% under the measured ones (in Carrier and Wei, arXiv:cond-mat/0403409), while its gaps are usually too narrow, and its spin splittings have had only one test against measurement (Sakano et al., arXiv:1205.3005)."}, "notes": ["The bands, and so the gap, were made self-consistent with spin–orbit coupling, with no atom moved.", "Coordinates of k are in the reciprocal axes of the conventional cell.", "The remaining notes are on the crystal's structure and ground state.", "Without spin–orbit coupling, the gap in r²SCAN+rVV10 of a halide of Tl or Pb is typically about 10% too narrow.", "With spin–orbit coupling a gap in r²SCAN+rVV10 is usually too narrow, so it needn't be nearer the real one than the gap without."], "structure": {"cell": {"a": 3.857, "b": 11.008, "c": 7.055}, "sites": [["Na", "2a", 0, 0.2154, 0], ["Na", "2b", 0.5, 0.4917, 0.4909], ["Tl", "2a", 0, 0.1433, 0.5034], ["Cl", "2a", 0, 0.3983, 0.7438], ["Cl", "2b", 0.5, 0.0701, 0.8408], ["Cl", "2b", 0.5, 0.3042, 0.2331]], "relaxed_in": "r²SCAN+rVV10", "starting_structure": "a calculated one from the Alexandria database"}, "values": {"r²SCAN_gap_without_the_coupling_eV": 3.64, "r²SCAN_gap_with_the_coupling_eV": 3.32, "valence_top_at": "Γ", "conduction_bottom_at": "near k = (0.49, 0.5, 0)", "valence_spin_splitting_meV": 0, "valence_spin_splitting_coefficient_α_eV_Å": "under 0.05", "conduction_spin_splitting_meV": 15, "conduction_spin_splitting_coefficient_α_eV_Å": 0.38}, "ground_state": {"method": "r²SCAN+rVV10", "program": "dft", "energy_above_hull_meV_per_atom": 59, "magnetic_order": "none"}, "notes_on_the_results": {"notes": ["Without the coupling, neither edge is a threefold level that lies clear of the other bands, so no split-off energy is given.", "Spins at the valence edge: the band's two branches lie within 1 meV of each other. Near Γ they have no splitting that is linear in k, or one with a coefficient under 0.05 eV Å. The fit gives about 0.049, which is too small to be resolved here.", "Spins at the conduction edge: the band's two branches lie 15 meV apart. The edge lies 0.020 Å⁻¹ from the zone-boundary point k = (0.5, 0.5, 0), where time reversal makes them meet, and 3.8 meV lower than the band there. Near that point they part by 2αk, with a linear coefficient α of 0.38 eV Å along [1 0 0] and next to nothing across it. The spins keep mostly to one axis, along [0 1 0]. Their component along it makes up 100% of their squared length, with each direction of k weighted by its splitting squared. Rashba's pattern makes up 49% of the spins' squared length, with the same weights."]}, "run_times": {"this_property": ["r²SCAN single point, 2 runs (12 atoms): 11 s (30 k-points) and 21 s (120 k-points) on 4 vCPUs (Intel Xeon).", "r²SCAN single point with band energies (12 atoms, 30 k-points, bands at 73 k-points): 12 s on 16 vCPUs (Intel Xeon).", "r²SCAN single point with band energies, 2 runs (12 atoms, 30 k-points): 10 s (bands at 20 k-points) and 11 s (bands at 8 k-points) on 4 vCPUs (Intel Xeon).", "r²SCAN+SOC single point with band energies (12 atoms, 30 k-points, with a search for the band edges over many further k-points): 46 s on 16 vCPUs (Intel Xeon).", "Together these used 19 vCPU-minutes."]}}